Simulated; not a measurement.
{"formula": "CaMg(AsO4)F", "space_group": "C2/c", "property": "Seebeck coefficient against doping and temperature", "of": {"carriers": "holes"}, "method": {"name": "Boltzmann equation at a constant relaxation time, on r²SCAN's bands with spin–orbit coupling", "program": "The DFT code and BoltzTraP2 26.3.1"}, "notes": ["BoltzTraP2 interpolated the bands from 165 k-points that symmetry leaves distinct, and misses further points near the edges by about 1 meV.", "Each mass is that of one parabolic band with as many holes and the same conductivity or Seebeck coefficient.", "The values without an axis are for grains of all orientations side by side. In so low a symmetry the axes are the conductivity's principal ones, which are found anew at each doping and temperature.", "While one sign of carrier conducts, the coefficient depends on how the relaxation time changes with energy, and not on its length. The second set of values has scattering in proportion to the density of states, which in doped crystals missed measurements by more, nearly always falling short, and sometimes had the wrong sign.", "Doping only moves the Fermi level in the static crystal's bands, which is crude at 10²¹ per cm³. Phonon drag and polarons are left out, and whether the crystal can be so doped or so heated isn't calculated.", "The remaining notes are on the crystal's structure and ground state.", "The gap in r²SCAN is typically 20 to 30% too narrow, by our tests."], "caution": "Some of these results are doubtful; see the notes after them.", "structure": {"cell": {"a": 6.698, "b": 8.944, "c": 7.066, "beta": 113.42}, "sites": [["Ca", "4e", 0, 0.3322, 0.25], ["Mg", "4a", 0, 0, 0], ["As", "4e", 0, 0.6787, 0.25], ["O", "8f", 0.1133, 0.2151, 0.6203], ["O", "8f", 0.179, 0.438, 0.9231], ["F", "4e", 0, 0.0818, 0.25]], "relaxed_in": "r²SCAN", "starting_structure": "a measured one from the Crystallography Open Database"}, "values": {"net_doping_per_cm3": [1e+18, 1e+19, 1e+20, 1e+21], "seebeck_coefficient_microvolt_per_K": {"300 K": [740, 543, 349, 184], "600 K": [854, 656, 458, 265], "900 K": [894, 695, 497, 300]}, "seebeck_coefficient_with_scattering_by_density_of_states_microvolt_per_K": {"300 K": [640, 441, 247, 81], "600 K": [769, 571, 374, 189], "900 K": [841, 642, 445, 253]}, "seebeck_coefficient_by_axis_microvolt_per_K": {"best conducting": {"300 K": [743, 545, 352, 188], "600 K": [850, 652, 454, 260], "900 K": [885, 686, 488, 290]}, "second": {"300 K": [753, 555, 361, 191], "600 K": [868, 669, 472, 278], "900 K": [905, 707, 508, 311]}, "third": {"300 K": [719, 521, 326, 163], "600 K": [841, 643, 445, 255], "900 K": [894, 696, 498, 302]}}, "conductivity_over_relaxation_time_1e18_per_ohm_m_s": {"300 K": [0.0045, 0.045, 0.44, 3.9], "600 K": [0.0031, 0.031, 0.31, 2.9], "900 K": [0.0025, 0.025, 0.24, 2.4]}, "conductivity_over_relaxation_time_by_axis_1e18_per_ohm_m_s": {"best conducting": {"300 K": [0.0065, 0.065, 0.64, 5.7], "600 K": [0.0045, 0.045, 0.45, 4.3], "900 K": [0.0035, 0.035, 0.35, 3.4]}, "second": {"300 K": [0.0039, 0.039, 0.39, 3.6], "600 K": [0.003, 0.03, 0.3, 2.9], "900 K": [0.0025, 0.025, 0.25, 2.5]}, "third": {"300 K": [0.003, 0.03, 0.29, 2.3], "600 K": [0.0018, 0.018, 0.17, 1.6], "900 K": [0.0014, 0.014, 0.13, 1.3]}}, "fermi_level_below_the_valence_band_top_eV": {"300 K": [-0.15, -0.09, -0.03, 0.04], "600 K": [-0.38, -0.26, -0.15, -0.02], "900 K": [-0.64, -0.46, -0.28, -0.09]}, "conductivity_mass_in_electron_masses": {"300 K": [6.3, 6.3, 6.4, 7.3], "600 K": [9.1, 9.1, 9.1, 9.6], "900 K": [11, 11, 12, 12]}, "seebeck_mass_in_electron_masses": {"300 K": [6.8, 6.8, 7.0, 8.4], "600 K": [8.2, 8.2, 8.2, 8.3], "900 K": [7.4, 7.4, 7.4, 7.3]}, "highest_power_factor_over_relaxation_time_1e10_W_per_m_K2_s": {"300 K": 13, "600 K": 21, "900 K": 21}, "doping_at_that_power_factor_per_cm3": {"300 K": 1e+21, "600 K": 1e+21, "900 K": 1e+21}, "seebeck_coefficient_at_that_power_factor_microvolt_per_K": {"300 K": 184, "600 K": 265, "900 K": 300}, "gap_of_these_bands_eV": 5.11}, "ground_state": {"method": "r²SCAN", "program": "dft", "energy_above_hull_meV_per_atom": 0, "magnetic_order": "none"}, "notes_on_the_results": {"notes": ["The holes are so heavy that they may hop rather than move in bands, which the calculation assumes.", "The bands have a gap of 5.11 eV, against a gap of 5.11 eV without spin–orbit coupling.", "Within 0.3 eV of their top, the valence bands have maxima at Γ (one valley), at a point near k = (0.22, 0, −0.28) (2 valleys, 0.08 eV lower), at the zone-boundary point k = (0.5, 0.5, −0.5) (2 valleys, 0.27 eV lower) and at the zone-boundary point k = (0, 0, 0.5) (one valley, 0.27 eV lower). Here k is in the reciprocal axes of the conventional cell. Valleys with a barrier of under 15 meV between them count as one.", "The highest power factor is sought among the dopings of 10¹⁷ to 10²¹ per cm³ that give the coefficient the carriers' own sign, and leave the Fermi level within 0.5 eV of the gap. At 300, 600 and 900 K it is still rising at one of those limits."], "on_the_method": {"known_error": "In our only tests with gaps over 1 eV in r²SCAN, on three oxides and TiCoSb, whose gaps reach 2.2 eV, it fell short of all 14 measured coefficients, typically by a third."}}, "run_times": {"this_property": ["r²SCAN+SOC single point with band energies, 3 runs (16 atoms, 48 k-points): from 23 s (bands at 72 k-points) to 25 s (bands at 73 k-points) on 16 vCPUs (AMD EPYC), summing to 71 s.", "BoltzTraP2, band interpolation and Boltzmann transport (16 atoms, 11 bands, 165 irreducible k-points): 5 s on 4 vCPUs (Intel Xeon).", "BoltzTraP2, band interpolation and search for valleys (16 atoms, 11 bands, 165 irreducible k-points): 3 s on 4 vCPUs (Intel Xeon).", "Together these used 19 vCPU-minutes."]}}